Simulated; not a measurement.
{"formula": "AgAu4Al", "space_group": "Cmmm", "property": "Bader charges", "method": {"name": "r²SCAN, with Bader's analysis of the density", "program": "our DFT code", "known_error": "In our tests on over 100 crystals, our DFT code's and VASP's mean charges of an element differed by 0.01 e in the median, and by about 0.3 e at most, in perchlorates, where our DFT code's match a calculation with all the electrons."}, "notes": ["Sites are numbered by element in the order of the structure's list, and are given only where an element's atoms differ by 0.05 e or more.", "A Bader charge is not an oxidation state: in a salt it's usually smaller, and in an alloy it also counts how the atoms share the space.", "Our own script averages the atoms' charges, and gives any maximum of the density on a bond between two like atoms of a non-metal or metalloid to those atoms.", "Electrons between the atoms, as in an electride, count as an atom's unless the density has a maximum there.", "The values leave out spin–orbit coupling."], "structure": {"cell": {"a": 4.271, "b": 23.513, "c": 4.301}, "sites": [["Ag", "4i", 0, 0.2905, 0], ["Au", "2a", 0, 0, 0], ["Au", "2c", 0.5, 0, 0.5], ["Au", "4i", 0, 0.1251, 0], ["Au", "4j", 0, 0.2091, 0.5], ["Au", "4j", 0, 0.3741, 0.5], ["Al", "4j", 0, 0.0649, 0.5]], "relaxed_in": "r²SCAN", "starting_structure": "a calculated one from the Alexandria database"}, "values": {"mean_charges_e": {"Ag": 0.25, "Au": -0.58, "Al": 2.08}, "charges_of_unlike_sites_e": {"Au1": -0.95, "Au2": -0.97, "Au3": -0.59, "Au4": -0.18, "Au5": -0.6}, "mean_basin_volumes_Å3": {"Ag": 15.9, "Au": 21.7, "Al": 5.5}}, "ground_state": {"method": "r²SCAN", "program": "our DFT code", "energy_above_hull_meV_per_atom": 23, "magnetic_order": "none"}, "run_times": {"this_property": ["Our DFT code, r²SCAN single point with Bader charges (12 atoms, 480 k-points): 26 s on 16 vCPUs (Intel Xeon)."]}}